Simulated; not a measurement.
{"material": "amorphous SiO₂/largely crystalline HfO₂ with an oxide layer of Cs, at 3.6×10¹⁴ cations/cm²", "family": "thinner and thicker dipole layers between amorphous silica and largely crystalline hafnia", "design": {"dopant": "Cs", "codopant": null, "share": 50, "cations": 4}, "added_cations_1e14_per_cm2": {"Cs": 3.63}, "method": "Learned potentials made this structure. NEP89 quenched the two films, and PET-MAD relaxed them, and then, with every mass set to 25 u, melted the middle of the stack at 5000 K, held it at 3200 K for 4.5 ps, cooled it to 1400 K in 9 ps and then to 100 K, and relaxed it. r²SCAN at 500 eV (PAW, Γ point, dipole correction) then relaxed it for up to 12 steps, towards 0.12 eV/Å. Atoms tagged 0 stayed where the potentials put them, and those tagged 2 moved as one body. The undoped stacks' and crystalline oxides' values were calculated beforehand in the DFT code, with the same PAW files. A threshold shift is the vacuum step of a blank, which is the same stack with a layer of HfO₂, less this stack's. The blank's layer has as many cations as this one. What HSE06 adds to the blank is taken from a blank with eight. No cell was tested for whether bonds still join the silica to the hafnia.", "check_against_measurements": "At this dose the method failed its check. With La, Al and Y, mean shifts from the blank were 0.165 V off, where predicting no shift gives 0.166, though the three came out in the measured order. From the stack with no layer, which wasn't the check's zero, they were 0.05 V off. The measured values were interpolated or scaled from other doses, and the other elements and quantities are unchecked at this one. No measured shift was compared for Cs.", "limits": "There is no silicon channel, gate metal or fixed charge, and the layer was put at the interface by hand. The potentials have no explicit long-range electrostatics. PET-MAD's energies favour large dipoles more than r²SCAN's do, so it probably exaggerates differences between layers. The slab's free faces can set its gap. The melt's height is fixed by an assumed volume for each oxide, which the added thickness mostly repeats.", "note": "This is one small glass. Its step scatters from glass to glass by 0.6 to 1.2 V, depending on the layer, so only the mean of many is a prediction. A state's shares are as the DFT code divides it among the atoms, and another division would give other shares.", "zero_of_the_shifts": "The blank only adds HfO₂ to HfO₂, which should shift nothing, yet its vacuum step lies 0.21 ± 0.05 V from that of the stack with no layer, for an unknown cause. So the zero of these shifts is unsure by about that much, and those from the blank were mostly more negative than the measured ones.", "threshold_shift_of_all_cells_V": {"mean": -1.535, "standard_error": 0.116, "cells": 126, "mean_from_the_stack_with_no_layer": -1.317}, "r2SCAN": {"vacuum_step_hafnia_less_silica_eV": -1.222, "slab_gap_eV": 3.872, "highest_filled_state_shares": {"O": 0.9, "Si": 0.04, "Hf": 0.0, "Cs": 0.06}, "lowest_empty_state_shares": {"O": 0.39, "Si": 0.0, "Hf": 0.61, "Cs": 0.0}, "threshold_shift_V": -0.66, "largest_force_left_eV_per_angstrom": 0.076, "dopants": {"Cs": {"effective_coordination_number": 6.06, "oxygen_bond_angstrom": 3.072, "share_of_its_oxygens_on_Si": 0.45, "share_of_its_oxygens_on_Hf": 0.68}}, "Si_O_Si_bridges": 46, "oxygens_on_one_Si": 5, "O_O_bonds": 0}, "structure_from_the_learned_potentials": {"cell_angstrom": [10.5, 10.5, 29.0], "elements": "O O Si O O O O Si O O O Si O O O Si O Si Si O O O O O O O Si O Si Si O O O Si O O Si O Si O Si O O O O Si O O Si O Si O O O O Si O O Si O O Si Si O O Si Si O Si Si O O O Hf O Hf O Hf Hf Hf Hf Hf O O O O O Hf O O O O O O O Hf O Hf O Hf O Hf O O Hf O Hf O Hf O O O Hf O O O O Hf O O O O O Hf O Hf Hf O O O Hf O Hf O O O O Hf O Hf O O O O O O Cs Cs Cs Cs", "tags": "011101100111100111110100110110010101000001100110000011000111101100001101111222121222221211121211222122211122121111222122121211211211111122222121111111", "positions_angstrom": [[8.967, 6.445, 8.528], [7.757, 2.864, 12.438], [1.282, 3.592, 12.46], [4.98, 6.871, 10.024], [9.405, 0.626, 8.414], [0.065, 6.998, 11.938], [9.321, 4.942, 10.66], [9.169, 3.607, 6.659], [5.308, 5.463, 5.701], [4.526, 4.199, 13.055], [7.726, 0.388, 13.447], [9.132, 6.258, 11.594], [2.777, 7.301, 11.478], [7.286, 8.563, 8.292], [1.901, 3.538, 7.941], [1.854, 10.304, 11.066], [8.406, 0.697, 10.863], [2.025, 4.338, 9.387], [9.556, 0.082, 9.914], [2.546, 9.472, 9.854], [4.008, 9.13, 7.781], [3.621, 4.714, 9.513], [6.119, 5.39, 8.133], [0.86, 5.498, 9.202], [4.846, 9.202, 11.236], [6.321, 5.642, 14.502], [3.455, 10.267, 8.776], [8.371, 3.928, 14.88], [1.494, 7.677, 12.416], [6.698, 5.622, 6.581], [3.082, 10.198, 5.619], [0.513, 0.54, 10.538], [2.336, 0.606, 7.953], [7.502, 1.24, 12.152], [7.866, 4.524, 6.234], [2.33, 2.587, 13.249], [9.377, 0.523, 6.788], [7.292, 7.122, 6.226], [1.704, 3.716, 6.339], [3.676, 7.601, 5.486], [1.979, 0.696, 6.358], [1.347, 9.315, 12.24], [5.02, 6.933, 12.669], [3.804, 6.419, 7.665], [4.608, 0.813, 9.299], [3.185, 3.906, 14.0], [5.906, 1.141, 11.638], [8.884, 2.026, 6.335], [8.414, 7.812, 9.203], [9.402, 3.874, 8.244], [4.685, 5.792, 8.856], [0.396, 0.261, 6.21], [1.588, 3.647, 10.836], [1.861, 4.842, 13.392], [2.661, 4.949, 5.776], [9.754, 5.168, 9.149], [0.123, 4.007, 5.977], [10.234, 3.403, 12.914], [4.976, 5.662, 13.687], [8.564, 5.529, 12.914], [8.109, 7.25, 10.774], [7.172, 8.71, 6.658], [8.689, 3.898, 13.286], [3.179, 0.677, 11.55], [8.358, 9.813, 6.289], [4.127, 9.036, 6.164], [3.829, 6.07, 6.082], [2.122, 2.226, 5.782], [4.384, 7.614, 11.336], [4.71, 0.35, 10.955], [5.762, 9.239, 5.992], [9.505, 8.96, 9.64], [4.976, 1.751, 17.94], [7.289, 5.258, 16.193], [0.316, 9.732, 19.88], [3.854, 9.486, 21.98], [0.353, 5.605, 23.46], [2.101, 1.65, 23.083], [2.284, 6.735, 15.748], [7.35, 4.242, 21.99], [5.668, 5.405, 19.371], [2.103, 6.902, 23.088], [9.092, 5.652, 21.508], [7.354, 8.05, 23.514], [9.09, 0.402, 21.497], [0.352, 8.048, 23.51], [7.469, 7.204, 16.528], [0.352, 4.239, 21.985], [7.43, 1.557, 19.028], [9.07, 9.788, 17.718], [2.459, 2.368, 18.35], [5.605, 8.372, 21.699], [5.689, 4.643, 17.42], [2.101, 5.651, 21.504], [7.091, 6.788, 19.293], [0.35, 8.598, 18.025], [7.35, 2.797, 23.512], [7.352, 9.488, 21.98], [9.099, 3.126, 21.696], [8.977, 5.509, 19.321], [9.101, 8.372, 21.696], [0.351, 9.487, 21.981], [7.346, 0.355, 23.454], [0.402, 4.838, 19.727], [7.556, 8.329, 18.164], [9.426, 7.402, 18.791], [9.098, 1.651, 23.082], [5.6, 3.125, 21.698], [3.688, 8.588, 18.307], [5.603, 5.654, 21.506], [1.988, 9.964, 17.824], [1.768, 7.541, 13.979], [1.834, 0.783, 19.353], [3.503, 8.064, 16.401], [3.854, 0.352, 23.453], [2.104, 3.122, 21.693], [0.352, 2.795, 23.505], [9.048, 0.538, 19.417], [5.599, 0.402, 21.494], [3.852, 8.047, 23.51], [7.349, 4.357, 19.936], [2.102, 8.372, 21.696], [4.249, 6.876, 19.155], [5.604, 6.901, 23.093], [0.56, 7.518, 16.402], [3.879, 3.349, 17.437], [5.6, 1.648, 23.083], [8.719, 4.783, 17.527], [3.806, 10.058, 19.795], [0.344, 0.354, 23.453], [5.761, 0.492, 19.281], [0.076, 1.717, 19.16], [2.244, 5.635, 19.288], [7.399, 9.62, 19.887], [2.49, 5.173, 17.328], [5.679, 9.363, 17.985], [7.349, 5.605, 23.47], [9.101, 6.902, 23.092], [3.849, 2.794, 23.512], [3.852, 4.239, 21.987], [2.099, 0.4, 21.5], [3.868, 4.345, 19.721], [3.852, 5.604, 23.462], [1.872, 7.544, 18.893], [3.722, 5.612, 14.77], [3.463, 3.157, 15.472], [0.264, 3.066, 16.444], [3.33, 0.058, 14.641], [8.958, 8.517, 14.289], [7.148, 1.406, 15.928]]}, "structure_after_r2SCAN": {"cell_angstrom": [10.5, 10.5, 29.0], "elements": "O O Si O O O O Si O O O Si O O O Si O Si Si O O O O O O O Si O Si Si O O O Si O O Si O Si O Si O O O O Si O O Si O Si O O O O Si O O Si O O Si Si O O Si Si O Si Si O O O Hf O Hf O Hf Hf Hf Hf Hf O O O O O Hf O O O O O O O Hf O Hf O Hf O Hf O O Hf O Hf O Hf O O O Hf O O O O Hf O O O O O Hf O Hf Hf O O O Hf O Hf O O O O Hf O Hf O O O O O O Cs Cs Cs Cs", "tags": "011101100111100111110100110110010101000001100110000011000111101100001101111222121222221211121211222122211122121111222122121211211211111122222121111111", "positions_angstrom": [[8.967, 6.445, 8.528], [7.735, 2.913, 12.388], [1.263, 3.602, 12.418], [4.992, 6.904, 9.984], [9.405, 0.626, 8.414], [0.077, 7.007, 11.869], [9.309, 4.944, 10.653], [9.169, 3.607, 6.659], [5.308, 5.463, 5.701], [4.504, 4.233, 12.979], [7.743, 0.438, 13.391], [9.138, 6.272, 11.569], [2.779, 7.319, 11.401], [7.286, 8.563, 8.292], [1.901, 3.538, 7.941], [1.836, 10.329, 11.038], [8.375, 0.73, 10.817], [2.025, 4.34, 9.378], [9.543, 0.092, 9.91], [2.522, 9.484, 9.837], [4.008, 9.13, 7.781], [3.619, 4.722, 9.517], [6.119, 5.39, 8.133], [0.86, 5.498, 9.202], [4.833, 9.235, 11.216], [6.317, 5.641, 14.411], [3.455, 10.267, 8.776], [8.366, 3.96, 14.836], [1.502, 7.69, 12.342], [6.698, 5.622, 6.581], [3.082, 10.198, 5.619], [0.49, 0.567, 10.536], [2.336, 0.606, 7.953], [7.49, 1.289, 12.104], [7.866, 4.524, 6.234], [2.313, 2.622, 13.222], [9.377, 0.523, 6.788], [7.292, 7.122, 6.226], [1.704, 3.716, 6.339], [3.676, 7.601, 5.486], [1.979, 0.696, 6.358], [1.328, 9.326, 12.193], [5.024, 6.975, 12.617], [3.804, 6.419, 7.665], [4.608, 0.813, 9.299], [3.163, 3.975, 13.936], [5.886, 1.182, 11.629], [8.884, 2.026, 6.335], [8.414, 7.812, 9.203], [9.402, 3.874, 8.244], [4.685, 5.792, 8.856], [0.396, 0.261, 6.21], [1.571, 3.62, 10.798], [1.839, 4.882, 13.295], [2.661, 4.949, 5.776], [9.754, 5.168, 9.149], [0.123, 4.007, 5.977], [10.215, 3.401, 12.87], [4.968, 5.688, 13.607], [8.587, 5.559, 12.9], [8.096, 7.254, 10.766], [7.172, 8.71, 6.658], [8.683, 3.927, 13.247], [3.158, 0.703, 11.522], [8.358, 9.813, 6.289], [4.127, 9.036, 6.164], [3.829, 6.07, 6.082], [2.122, 2.226, 5.782], [4.383, 7.646, 11.288], [4.698, 0.381, 10.947], [5.762, 9.239, 5.992], [9.497, 8.966, 9.652], [4.975, 1.925, 17.857], [7.323, 5.393, 16.099], [0.352, 9.919, 19.735], [3.891, 9.706, 21.836], [0.39, 5.824, 23.316], [2.138, 1.869, 22.94], [2.318, 6.852, 15.69], [7.387, 4.462, 21.846], [5.707, 5.613, 19.24], [2.14, 7.121, 22.944], [9.13, 5.872, 21.365], [7.392, 8.269, 23.371], [9.127, 0.621, 21.353], [0.389, 8.267, 23.367], [7.488, 7.358, 16.371], [0.389, 4.458, 21.842], [7.457, 1.726, 18.857], [9.103, 9.972, 17.549], [2.474, 2.565, 18.268], [5.642, 8.591, 21.556], [5.728, 4.816, 17.312], [2.138, 5.871, 21.361], [7.121, 6.991, 19.137], [0.375, 8.794, 17.88], [7.387, 3.016, 23.369], [7.389, 9.708, 21.836], [9.136, 3.345, 21.553], [9.015, 5.714, 19.182], [9.138, 8.591, 21.552], [0.388, 9.706, 21.838], [7.384, 0.574, 23.311], [0.434, 5.048, 19.608], [7.588, 8.511, 17.986], [9.451, 7.602, 18.636], [9.135, 1.871, 22.939], [5.637, 3.345, 21.555], [3.715, 8.766, 18.168], [5.64, 5.873, 21.363], [2.029, 10.15, 17.668], [1.791, 7.556, 13.894], [1.866, 0.954, 19.214], [3.566, 8.184, 16.278], [3.891, 0.572, 23.309], [2.141, 3.342, 21.55], [0.389, 3.015, 23.362], [9.072, 0.717, 19.259], [5.636, 0.622, 21.351], [3.89, 8.266, 23.367], [7.385, 4.567, 19.792], [2.139, 8.592, 21.552], [4.26, 7.066, 19.038], [5.641, 7.12, 22.949], [0.607, 7.704, 16.277], [3.897, 3.525, 17.368], [5.637, 1.867, 22.939], [8.805, 4.994, 17.385], [3.836, 10.236, 19.659], [0.381, 0.574, 23.309], [5.797, 0.657, 19.151], [0.103, 1.879, 18.992], [2.273, 5.84, 19.172], [7.437, 9.8, 19.739], [2.495, 5.33, 17.221], [5.705, 9.543, 17.837], [7.386, 5.825, 23.327], [9.138, 7.122, 22.948], [3.886, 3.014, 23.369], [3.889, 4.458, 21.843], [2.136, 0.619, 21.356], [3.905, 4.538, 19.576], [3.889, 5.824, 23.318], [1.893, 7.737, 18.759], [3.705, 5.68, 14.671], [3.46, 3.26, 15.415], [0.277, 3.146, 16.312], [3.245, 0.152, 14.594], [9.026, 8.628, 14.144], [6.994, 1.538, 15.755]]}, "run_times": ["melt and quench of 2 cells with the learned potential PET-MAD, 64 runs (150 atoms): 2,106 to 4,467 s each on 4 vCPUs (AMD EPYC, Intel Xeon).", "r²SCAN relaxation, 127 runs (150 atoms): 109 to 1,030 s each on 16 vCPUs (AMD EPYC, Intel Xeon).", "HSE06 single point, 4 runs (150 atoms): 405 to 669 s each on 16 vCPUs (AMD EPYC, Intel Xeon)."]}